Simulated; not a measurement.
{"formula": "RaMgF4", "space_group": "Cmc2_1", "property": "spin–orbit splittings at the band edges", "method": {"name": "r²SCAN with spin–orbit coupling", "program": "dft", "known_error": "In our tests on 11 semiconductors with no atom heavier than tellurium, r²SCAN's split-off energies were typically 5% under the measured ones (in Carrier and Wei, arXiv:cond-mat/0403409), while its gaps are usually too narrow, and its spin splittings have had only one test against measurement (Sakano et al., arXiv:1205.3005)."}, "notes": ["The bands, and so the gap, were made self-consistent with spin–orbit coupling, with no atom moved.", "The remaining notes are on the crystal's structure and ground state.", "Nearly all the compounds of Ra from which the hull is built are copies of like elements' compounds, so a missing competing phase is likelier than usual.", "The gap of a halide in r²SCAN is typically 25 to 35% too narrow, by our tests.", "With spin–orbit coupling a gap in r²SCAN is usually too narrow, so it needn't be nearer the real one than the gap without."], "structure": {"cell": {"a": 4.217, "b": 14.399, "c": 5.883}, "sites": [["Ra", "4a", 0, 0.1408, 0], ["Mg", "4a", 0, 0.4101, 0.0084], ["F", "4a", 0, 0.0805, 0.5092], ["F", "4a", 0, 0.3112, 0.2315], ["F", "4a", 0, 0.3182, 0.7698], ["F", "4a", 0, 0.4938, 0.2733]], "relaxed_in": "r²SCAN", "starting_structure": "a guess, made by putting other elements into another crystal's structure, with its cell estimated from like compounds, by learned potentials and a fit to DFT's volumes"}, "values": {"r²SCAN_gap_without_the_coupling_eV": 7.63, "r²SCAN_gap_with_the_coupling_eV": 7.51, "valence_top_at": "Γ", "conduction_bottom_at": "Γ", "valence_spin_splitting_meV": 0, "valence_spin_splitting_coefficient_α_eV_Å": "under 0.05", "conduction_spin_splitting_meV": 0, "conduction_spin_splitting_coefficient_α_eV_Å": "under 0.05"}, "ground_state": {"method": "r²SCAN", "program": "dft", "energy_above_hull_meV_per_atom": 7, "magnetic_order": "none"}, "notes_on_the_results": {"notes": ["Without the coupling, neither edge is a threefold level that lies clear of the other bands, so no split-off energy is given.", "Spins at the valence edge: the band's two branches lie within 1 meV of each other. Near Γ they have no splitting that is linear in k, or one with a coefficient under 0.05 eV Å. The fit gives about 0.021, which is too small to be resolved here.", "Spins at the conduction edge: the band's two branches lie within 1 meV of each other. Near Γ they have no splitting that is linear in k, or one with a coefficient under 0.05 eV Å. The fit gives about 0.012, which is too small to be resolved here."]}, "run_times": {"this_property": ["r²SCAN+SOC single point with band energies (12 atoms, 48 k-points, with a search for the band edges over many further k-points): 3.7 min on 16 vCPUs (Intel Xeon)."]}}